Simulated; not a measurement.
{"formula": "C10Cl8", "space_group": "P2_1/c", "property": "point defect", "of": {"defect": "Se on Cl's site", "site": ["Cl", "4e", 0.4748, 0.4986, 0.156]}, "method": {"name": "r²SCAN+rVV10 supercell at one k-point, searched from several starting structures in PBEsol, corrected for its size, and set against HSE06's band edges", "program": "VASP 6.6.1, with our DFT code for the band edges and the permittivity, and pydefect 0.10.1 for the correction", "known_error": "Twenty-four acceptors' levels were 0.26 eV from measured ones on average, and mostly too deep; formation energies were 0.5 eV off for Schottky and Frenkel pairs, nearly all in halides, and a like calculation of neutral oxygen vacancies was 0.8 eV off."}, "notes": ["Charges from +1 to −1 were calculated, in a supercell of 144 atoms whose images lie 12.0 Å apart. There, at one mean-value k-point, away from Γ, VASP relaxed twelve defect structures with PBEsol, and then, with r²SCAN+rVV10, the best at each charge that the defect held. A relaxation stops, often at its first step in the second functional, once it is predicted to gain under 4 meV more in the first or 8 meV in the second, and that gain is counted. One that runs out of steps may have up to 50 meV left. The size correction (after Kumagai and Oba) uses a static permittivity of 2.4 to 4.3 by axis. Of three sites it is on the one that is lowest at a charge of −1, by 0.12 and 0.28 eV in PBEsol. Its other charges were started only there, and on another site its levels may differ. Of the eight sites that Cl has, only three were calculated.", "The remaining notes are on the crystal's structure and ground state.", "In a crystal of molecules, the gap in r²SCAN+rVV10 was typically 35 to 45% narrower than by G₀W₀ in our tests."], "caution": "Some of these results are doubtful; see the notes after them.", "values": {"host_band_gap_eV": 2.91, "stable_charges": [0, -1], "transition_levels": [{"charges": "0/-1", "above_valence_band_eV": 1.76, "below_conduction_band_eV": 1.15}], "formation_energy_with_fermi_level_at_valence_band_top_eV": {"+1": 2.76, "0": 2.57, "-1": 4.33}, "formation_energy_with_fermi_level_in_mid_gap_eV": 2.57, "growth_for_these_energies": {"chemical_potentials_from_elements_at_0_K_eV": {"Se": -1.01, "Cl": -0.4}, "in_equilibrium_with": ["the phases into which the crystal would decompose, in its place", "elemental C", "solid C₂Cl₆ from the Materials Project", "solid SeCl₄ from the Materials Project"]}, "unpaired_electrons": {"0": 1, "-1": 0}, "capture_of_a_carrier": {"charge_before": -1, "captures": "hole", "zero_phonon_line_eV": 1.76, "relaxation_energy_eV": 0.07, "mean_phonon_energy_meV": null, "huang_rhys_factor": null, "classical_barrier_to_nonradiative_capture_eV": null, "emission_peak_if_radiative_eV": 1.7, "emission_width_at_300_K_eV": 0.14}}, "structure": {"cell": {"a": 9.655, "b": 7.086, "c": 19.317, "beta": 111.02}, "sites": [["C", "4e", 0.0334, 0.1245, 0.2373], ["C", "4e", 0.0578, 0.1752, 0.1162], ["C", "4e", 0.0946, 0.6797, 0.4181], ["C", "4e", 0.1075, 0.1294, 0.316], ["C", "4e", 0.1248, 0.1243, 0.1924], ["C", "4e", 0.1238, 0.6185, 0.3006], ["C", "4e", 0.1855, 0.6376, 0.3769], ["C", "4e", 0.2596, 0.1053, 0.3477], ["C", "4e", 0.277, 0.0723, 0.2267], ["C", "4e", 0.3433, 0.0636, 0.3029], ["Cl", "4e", 0.0176, 0.1822, 0.3759], ["Cl", "4e", 0.1608, 0.2435, 0.5662], ["Cl", "4e", 0.1757, 0.7356, 0.5099], ["Cl", "4e", 0.2454, 0.5694, 0.2563], ["Cl", "4e", 0.3487, 0.1178, 0.4417], ["Cl", "4e", 0.3726, 0.6151, 0.4226], ["Cl", "4e", 0.3777, -0.0074, 0.1754], ["Cl", "4e", 0.4748, 0.4986, 0.156]], "relaxed_in": "r²SCAN+rVV10", "starting_structure": "a measured one from the Crystallography Open Database"}, "ground_state": {"method": "r²SCAN+rVV10", "program": "our DFT code", "energy_above_hull_meV_per_atom": 128, "magnetic_order": "none"}, "notes_on_the_results": {"notes": ["Aligned by the mean electrostatic potential, HSE06's valence-band top lies 0.35 eV below r²SCAN+rVV10's, and its conduction-band bottom 0.29 eV above r²SCAN+rVV10's, whose gap is 2.28 eV with the supercell's settings. Unless it is said below, a deep level stays put while those edges move, so its depth changes by that edge's shift.", "No positive state was found to be stable in the gap (though the crossing (+1/0) lies only 0.19 eV inside the valence band).", "At a charge of −1, it has 1 C at 1.86 Å, where Cl had 1 C at 1.71 Å. At a charge of 0, with one unpaired electron and 39% of the atoms' spin on one Se, it has 1 C at 1.85 Å, where Cl had 1 C at 1.71 Å.", "By these energies the crystal can't form from Cl₂ at 1000 K and 1 bar (−1.20 eV for Cl), so, of the growths that its competing phases allow, the one that needs the least of that gas is taken, whether or not it is the best. These energies put the crystal 128 meV per atom above its competing phases of other formulas, so it is taken as level with them, which narrows the chemical potentials' range or fixes them.", "At a charge of −1 the defect can capture a hole from the valence-band top, which frees 1.76 eV. The atoms then move, by 1.0 amu^½ Å in mass-weighted distance, and give 0.07 eV to phonons, so the emission peaks at 1.70 eV. They relax too little within the cell for the phonons' energy to be told from noise, but by a classical estimate the band is 0.14 eV wide at half its height at 300 K. As it came, that energy is 90 meV, for a Huang–Rhys factor of 0.7, which is only for information. The two states' parabolas cross 10.7 eV up, which is the classical barrier to capture without light. Any error in HSE06's gap passes into these energies. With so little relaxation the barrier can't be told from noise either. In our tests in GaN, this method's emission peaks were 0.15 to 0.9 eV too low.", "No growth is in equilibrium with so unstable a crystal. Its own atoms' chemical potentials are on average 0.13 eV higher than those that are used, and one element's may be many times that, which would shift the formation energies, but not the levels.", "At a charge of +1, where it isn't stable, the last carriers may be the band's own, which only so small a cell holds near the defect. Only the nearest neighbours are listed, so longer bonds may be left out. HSE06 often makes so wide a gap too narrow, by a few tenths of an eV or, in the widest, by over 2 eV, so levels may lie further from one edge or both than is given, and one just inside the true gap may be missed. The edges' error also passes into the formation energies of charged states, and of those with a shallow or localised carrier."]}, "run_times": {"this_property": ["Our DFT code, r²SCAN single point, 2 runs (72 atoms): 8 s (8 k-points) and 27 s (36 k-points) on 16 vCPUs (Intel Xeon).", "Our DFT code, r²SCAN single point with band energies, 4 runs (72 atoms): from 30 s (18 k-points, bands at 4 k-points) to 74 s (8 k-points, bands at 38 k-points) on 16 vCPUs, summing to 3.6 min.", "Our DFT code, HSE06 single point with band energies (72 atoms, 4 k-points, bands at 3 k-points): 4.3 min on 32 vCPUs (Intel Xeon).", "Our DFT code, r²SCAN DFPT Γ-point phonons, permittivity and Born charges with their ground state (72 atoms, 12 k-points, further k-points of its own for the field's response): 8.0 min on 16 vCPUs (Intel Xeon).", "pydefect, finite-size charge corrections, 12 runs: 2 to 4 s each on 4 vCPUs (AMD EPYC), summing to 35 s.", "Its runs, timed or not, include those on the perfect crystal, and any on an element, but not those behind its hull of competing phases."]}}